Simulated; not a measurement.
{"formula": "Rh2PdB2", "space_group": "Cc", "property": "optical response and colour of a metal", "method": {"name": "r²SCAN", "program": "dft", "known_error": "In our tests on 21 metals, its reflectance near 633 nm missed the measured one by 4 percentage points in the median, but by 19 to 28 in copper, TiN and AuAl₂, and in an earlier test by 38 in VN."}, "notes": ["The spectrum is that of independent particles, without local fields or spin–orbit coupling. The free electrons' damping isn't calculated, but taken as 0.1 eV. The transitions between bands are smeared by 0.1 eV, and their lifetimes, which would smooth peaks and dips, are left out.", "A reflectance is a flat surface's at normal incidence, and the colour is that of its mirror reflection in daylight. They and ε are means over polarisations. The film is free-standing and has that mean ε, and the sunlight is AM1.5G. The sphere is far smaller than the wavelength, and a value for a range is a mean over photon energy. The dip is the lowest clear local minimum from 390 to 750 nm, and its place is only rough.", "The lowest plasmon is taken as the first energy at which ε₁ rises through zero with an ε₂ under 2, or under 5 if that zero is sharp. The strongest peak of energy loss can lie far higher. Over 8 eV ε₁ often grazes zero, so the plasmon can be many eV wide, and another zero could have counted. Its energy hasn't been tested against measurement."], "values": {"unscreened_plasma_energy_of_free_electrons_eV": 3.53, "least_unscreened_plasma_energy_over_polarisations_eV": 3.22, "polarisation_of_plasmon_and_onset": "in the direction in which the crystal conducts best", "lowest_plasmon_eV": 23.3, "interband_onset_eV": null, "reflectance_percent": {"450 nm": 40, "550 nm": 43, "633 nm": 51, "650 nm": 53}, "permittivity_at_633_nm": {"ε1": -1.2, "ε2": 15}, "dip_in_reflectance": {"wavelength_nm": 500, "reflectance_percent": 39}, "interband_ε2": {"0.5 eV": 80, "0.75 eV": 35, "1 eV": 25, "1.25 eV": 23, "1.5 eV": 22, "2 eV": 14, "3 eV": 13, "5 eV": 11}, "plasmonic_quality_−ε1/ε2_at_633_nm": 0.08, "colour_CIELAB": {"L*": 72, "a*": 6, "b*": 4, "C*": 7}, "sunlight_absorbed_by_an_opaque_piece_percent": 46, "daylight_through_a_10_nm_film_percent": 34, "width_of_hyperbolic_range_eV": 0.0, "absorption_of_a_small_sphere_in_water_um2_per_um3": {"400 to 700 nm": 15, "700 to 1350 nm": 6.1}, "mean_interband_ε2_from_800_to_2500_nm": 31}, "structure": {"cell": {"a": 9.249, "b": 5.372, "c": 5.484, "beta": 123.58}, "sites": [["Rh", "4a", 0, 0.0734, 0], ["Rh", "4a", 0.1753, 0.3996, 0.5006], ["Pd", "4a", 0.3529, 0.0702, 0.9981], ["B", "4a", 0.1008, 0.2481, 0.7823], ["B", "4a", 0.243, 0.2605, 0.2177]], "relaxed_in": "r²SCAN", "starting_structure": "a calculated one from the Alexandria database"}, "ground_state": {"method": "r²SCAN", "program": "dft", "energy_above_hull_meV_per_atom": 79, "magnetic_order": "none"}, "notes_on_the_results": {"notes": ["The free electrons' plasma energy is 3.53 eV (3.9 at 10° from c, 3.5 along b and 3.2 at 24° from a). The plasmon is given for light polarised in the direction in which the crystal conducts best. That polarisation's ε₁ first rises through zero at 2.14 eV, but with an ε₂ of 12 that is too damped to count as a plasmon. The lowest zero that is sharp, or has little loss, is the plasmon at 23.30 eV.", "Up to 8 eV, the mean ε₂ of the transitions between bands has a local peak of 15 at 3.3 eV. For light polarised in the direction in which the crystal conducts best, the ε₂ of the transitions between bands is already over 1 at 0.3 eV, the lowest energy that is looked at, so no onset is given. A clear window, in which it stays under 1 just above the plasmon, is looked for only where the plasmon lies under 5 eV.", "The absorption of a small sphere of it in water has no strong, clear peak between 0.5 and 5 eV, but rises to 47 μm² per μm³ by 5 eV. The sphere's plasmon needs ε₁ near −3.5 and a small ε₂.", "From 1.00 eV to 2.15 eV, ε₁ is negative for one polarisation and positive for another, and that is the widest of several such stretches. But to count as hyperbolic it has to be larger in size than ε₂ in both, and no such range is 0.05 eV wide. Within that stretch it comes nearest at 1.47 eV, where ε is −4.5 + 18i nearly perpendicular to the ab plane and 5.7 + 23i along b."]}, "run_times": {"this_property": ["r²SCAN single point with independent-particle optics (10 atoms, 8×8×8 k-mesh, 127 bands, k·p interpolation between the k-points): 3.6 min on 4 vCPUs (Intel Xeon)."]}}